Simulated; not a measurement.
{"property": "formation energy and charge levels of a defect in a 2D semiconductor or insulator", "host": "monolayer InSe (GaSe type)", "formula": "InSe", "defect": "Bi on a site of In", "symbol": "Bi_In", "series": ["Atoms on a site of In, in monolayer InSe, with what is put in changing", "Monolayers with Bi on the site of a cation, with the host changing"], "method": "Plane-wave PAW DFT in our DFT code, on a free-standing monolayer that repeats only in its plane, with no symmetry and no vibrations. r²SCAN+rVV10 made 76 rough relaxations in a cell of 36 sites at one k-point, from different sites, remade bonds, random moves and net spins, and from the lowest neutral shapes among 120 relaxations in the learned potential PET-MAD and in another. r²SCAN+rVV10 relaxed the lowest few at each charge in the main cell of 144 sites at Γ, and HSE06, which has no dispersion here, relaxed the lowest few of those, and each charge's shape at the next. r²SCAN+rVV10 also tried HSE06's lowest. rev-vdW-DF2 relaxed only r²SCAN+rVV10's lowest, or failing that HSE06's. Each of these three functionals has its own lattice, which is held. Forces were brought under 0.025 eV/Å. The charges from −2 to +2 were tried. The screened hybrid is a single point on HSE06's structure. It is r²SCAN with a share of exact exchange that follows the sheet's calculated screening, from 14% at short range to 100% at long range. Spin–orbit coupling is only in the values that name it, which are single points with any moment along the normal. Each listed charge's lowest state in the main cell was tested by our DFT code's search for lower electronic states. A charged cell is corrected to a lone defect by our own form of the dielectric-slab correction (after Komsa and others, Phys. Rev. X 4, 031044), with r²SCAN+rVV10's static polarisabilities and the far atoms' potentials.", "lab_check_and_known_error": "This kind missed its lab check for levels, sites and ionisation energies, and passed it for the type of doping. The levels were measured by tunnelling in Mo and W dichalcogenides on substrates, while these sheets are free, and are themselves uncertain by 0.1 to 0.35 eV. With spin–orbit shifts added, HSE06's one-electron levels missed 21 measured depths by 0.30 eV on average (14% of the gap, against a mark of 10%), mostly by being shallower, and ordered 87% of clearly different pairs rightly. Its charge transition levels missed 12 by 0.29 eV (15%), the screened hybrid's by 0.27 (14%), and both ordered only 55% rightly. HSE06 had the measured type of doping in 24 of 26 cases, and the site, shape or spin in 10 of 14, some of them measured on thicker crystals, and two hosts' ionisation energies missed by 3% on average. Before doubtful measurements were set aside those were 25 of 29, 10 of 15 and, for three hosts, 6%. No formation energy was checked against a measurement. In r²SCAN+rVV10, and mostly in Mo and W dichalcogenides, a cell about twice as large moved formation energies and levels by 0.02 eV on average (under 1% of the mean energy or gap), though a shallow carrier's can move by 0.2. In that functional VASP repeated 49 formation energies to 0.02 eV on average (0.7% of their mean size), and 99 levels to under 0.01 eV (0.3% of the gap). In 59 cases from across this kind, a search with three times the starts found an HSE06 state that was over 0.1 eV lower (4% of a typical gap) at 10 of 195 charges, by up to 0.85 eV, though at none in a Mo or W dichalcogenide.", "definitions": "A defect counts as named while its guests stay near their sites and no other atom leaves its own by most of a bond. Other defects of the same atoms, such as swaps, weren't searched in full. Charge transition levels are thermodynamic, between the lowest shapes and spins found at each charge, and include the weakly screened energy of charging a sheet in vacuum. Of the band gaps, only the screened hybrid's and G₀W₀'s have that energy too, so a level just beyond another method's edge (a negative depth) can be inside a free sheet's gap. The screened hybrid's depths can be a few tenths of an eV too large, as its gap is mostly wider than G₀W₀'s and lacks spin–orbit coupling. A substrate or a dielectric would narrow the gap, and make donors and acceptors shallower. A carrier spreads over the cell if its mean weight on the outer half of the atoms is over 60% of that on all. A charge that is only such a carrier isn't counted, and a method that doesn't hold a charge has no value for its levels. A defect that is positive at mid-gap acts as a donor, and one that is negative as an acceptor, while a neutral one may still be a deep trap. There two charges are given where a level lies within 0.1 eV, and a neutral defect's spread carrier counts as given up. The screening length is 2π times the in-plane polarisability. One-electron levels are Kohn–Sham eigenvalues above that method's valence band, aligned by the far atoms with no charge correction. They're among the ten bands on either side of the last filled one, less those that spread over the cell. Without spin or spin–orbit coupling each holds two electrons. HSE06's solid reservoirs have r²SCAN+rVV10's cells, which are scaled to its own minimum unless they hold layers, chains or molecules. In a limit that is rich in one of the host's elements, the monolayer sets the other's, and no further compound is considered. A method in which the monolayer is unstable against its elements has no such limits. Heights count from the bent sheet, and nearest atoms are in Å from the defect's middle, with z along the normal. Moments are Hirshfeld's. A small v is a vacancy.", "notes": ["In HSE06 the level to the charge -2 lies well inside the conduction band, and isn't listed.", "In HSE06 the charge +2 is stable over less than 0.15 eV, which is within the method's error."], "host_values": {"lattice_constants_Å": {"HSE06": [4.039], "r²SCAN+rVV10": [4.007], "rev-vdW-DF2": [4.049]}, "bonds_in_HSE06_Å": {"In–Se": [2.65], "In–In": [2.8]}, "band_gap_eV": {"HSE06": 2.27, "screened hybrid": 3.18, "r²SCAN+rVV10": 2.07, "rev-vdW-DF2": 1.46, "r²SCAN+rVV10 with spin–orbit coupling": 2.05, "G₀W₀ from r²SCAN, on HSE06's structure": 3.02}, "valence_band_from_the_vacuum_eV": {"HSE06": -6.43, "screened hybrid": -6.95, "r²SCAN+rVV10": -6.27, "rev-vdW-DF2": -6.16, "r²SCAN+rVV10 with spin–orbit coupling": -6.24}, "static_screening_length_in_r²SCAN+rVV10_Å": 40.1, "carriers_trapped_by_the_perfect_sheet": {"about": "In the same cells and methods, the sheet with no defect was searched for a pair of holes or of electrons that traps itself, from joined atoms and broken bonds, and in HSE06 for a single carrier, from a few distortions. A positive depth means that they are lower trapped than in the band, and a negative one that the state is metastable. No barrier to trapping was calculated, and none of this was checked against a measurement.", "states": [{"carriers": "a hole", "structure_in_HSE06": "No bond is made or broken. The largest moment is 0.09 μB, on Se.", "transition": "(+1/0)", "above_the_valence_band_eV": {"HSE06": -0.24, "screened hybrid": 0.2}}, {"carriers": "two holes", "structure_in_HSE06": "One In lies 1.09 Å outwards from a site of In, with 3 Se at 2.52 Å. One In lies 1.09 Å outwards from a site of In, with 3 Se at 2.52 Å. Those two sites are 2.80 Å apart, one above the other.", "transition": "(+2/0)", "above_the_valence_band_eV": {"HSE06": -0.41, "screened hybrid": -0.05, "r²SCAN+rVV10": -0.74}}]}, "formation_energy_eV_per_formula_unit": {"HSE06": -1.29, "r²SCAN+rVV10": -1.2, "rev-vdW-DF2": -0.89}}, "formation_energy_when_neutral_eV": {"from solid Bi (R-3m) and solid In (I4/mmm)": {"HSE06": 1.74, "r²SCAN+rVV10": 1.81, "rev-vdW-DF2": 1.35}, "on the two limits": "They are lower bounds, since a guest's own compounds with the host's elements may form first, which can raise them by several eV.", "In-rich, with Bi from solid Bi (R-3m)": {"HSE06": 1.74, "r²SCAN+rVV10": 1.81, "rev-vdW-DF2": 1.35}, "Se-rich, with Bi from solid Bi (R-3m)": {"HSE06": 0.45, "r²SCAN+rVV10": 0.61, "rev-vdW-DF2": 0.47}}, "charge_with_the_Fermi_level_at_mid_gap": {"HSE06": "0", "screened hybrid": "0", "r²SCAN+rVV10": "0", "rev-vdW-DF2": "0"}, "charges_stable_within_the_gap": {"HSE06": [2, 1, 0], "screened hybrid": [2, 1, 0, -1]}, "charge_transition_levels": [{"transition": "(+2/+1)", "from_the_vacuum_eV": {"HSE06": -6.38, "screened hybrid": -6.52, "r²SCAN+rVV10": -6.48, "rev-vdW-DF2": -6.52, "r²SCAN+rVV10 with spin–orbit coupling": -6.47}, "above_the_valence_band_eV": {"HSE06": 0.05, "screened hybrid": 0.43, "r²SCAN+rVV10": -0.21, "rev-vdW-DF2": -0.36, "r²SCAN+rVV10 with spin–orbit coupling": -0.23}, "below_the_conduction_band_eV": {"HSE06": 2.21, "screened hybrid": 2.75, "r²SCAN+rVV10": 2.28, "rev-vdW-DF2": 1.82, "r²SCAN+rVV10 with spin–orbit coupling": 2.28}}, {"transition": "(+1/0)", "from_the_vacuum_eV": {"HSE06": -5.92, "screened hybrid": -5.98, "r²SCAN+rVV10": -5.88, "rev-vdW-DF2": -5.99, "r²SCAN+rVV10 with spin–orbit coupling": -5.88}, "above_the_valence_band_eV": {"HSE06": 0.52, "screened hybrid": 0.96, "r²SCAN+rVV10": 0.38, "rev-vdW-DF2": 0.16, "r²SCAN+rVV10 with spin–orbit coupling": 0.37}, "below_the_conduction_band_eV": {"HSE06": 1.75, "screened hybrid": 2.21, "r²SCAN+rVV10": 1.69, "rev-vdW-DF2": 1.3, "r²SCAN+rVV10 with spin–orbit coupling": 1.68}}, {"transition": "(0/-1)", "from_the_vacuum_eV": {"HSE06": -3.95, "screened hybrid": -4.04, "r²SCAN+rVV10": -4.0, "r²SCAN+rVV10 with spin–orbit coupling": -4.11}, "above_the_valence_band_eV": {"HSE06": 2.48, "screened hybrid": 2.91, "r²SCAN+rVV10": 2.27, "r²SCAN+rVV10 with spin–orbit coupling": 2.13}, "below_the_conduction_band_eV": {"HSE06": -0.21, "screened hybrid": 0.27, "r²SCAN+rVV10": -0.2, "r²SCAN+rVV10 with spin–orbit coupling": -0.08}}], "agreement_of_the_methods": "HSE06, r²SCAN+rVV10 and rev-vdW-DF2 agree on the sign of the formation energy from the elements, and span 0.46 eV, or 25% of the largest. HSE06, screened hybrid, r²SCAN+rVV10 and rev-vdW-DF2 agree on its charge at mid-gap. From the vacuum, the 4 functionals' (+2/+1) levels span 0.14 eV, or 6% of HSE06's gap. From the vacuum, the 4 functionals' (+1/0) levels span 0.11 eV, or 5% of HSE06's gap. From the vacuum, the 3 functionals' (0/-1) levels span 0.09 eV, or 4% of HSE06's gap.", "states": [{"charge": 2, "method": "HSE06", "net_spin_μB": 0, "structure": "One Bi lies 0.11 Å inwards from a site of In, with 3 Se at 2.67 Å. From it, that site's other neighbours are 1 In at 3.64 Å.", "Bader_charges_e": ["Bi +0.87"], "one_electron_levels_in_the_gap_eV": {"HSE06": ["1.65: empty, 53% on Se, 28% on In, 19% on Bi", "2.14: empty, 50% on Se, 47% on In"], "r²SCAN+rVV10 with spin–orbit coupling": ["1.13 (×2): empty", "1.61 (×2): empty", "1.91 (×2): empty", "2.03 (×2): empty"]}, "charge_correction_eV": 2.74, "nearest_atoms": ["Bi 0.00 0.00 1.16", "Se 0.00 2.27 2.55", "Se 1.97 -1.14 2.55", "Se -1.97 -1.14 2.55", "In 0.00 0.00 -2.49"]}, {"charge": 1, "method": "HSE06", "net_spin_μB": 1, "structure": "One Bi lies 0.13 Å outwards from a site of In, with 3 Se at 2.73 Å and 1 In at 3.20 Å.", "largest_moments_μB": ["In 0.20", "Se 0.12", "Se 0.12", "Se 0.12", "Bi 0.11", "Se 0.08", "Se 0.08"], "Bader_charges_e": ["Bi +0.79"], "one_electron_levels_in_the_gap_eV": {"HSE06": ["0.54: up, filled, 60% on Se, 26% on In, 15% on Bi", "1.28: down, empty, 57% on Se, 27% on In, 16% on Bi"], "r²SCAN+rVV10 with spin–orbit coupling": ["0.47: filled", "0.93: empty", "1.71: empty", "1.77: empty"]}, "charge_correction_eV": 0.68, "nearest_atoms": ["Bi 0.00 0.00 1.50", "Se 2.13 -1.23 2.69", "Se -2.13 -1.23 2.69", "Se 0.00 2.46 2.70", "In 0.00 -0.01 -1.70"]}, {"charge": 0, "method": "HSE06", "net_spin_μB": 0, "structure": "One Bi lies 0.52 Å outwards from a site of In, with 3 Se at 2.82 Å and 1 In at 3.10 Å.", "Bader_charges_e": ["Bi +0.79"], "one_electron_levels_in_the_gap_eV": {"HSE06": ["0.45: filled, 65% on Se, 21% on In, 14% on Bi"], "r²SCAN+rVV10 with spin–orbit coupling": ["0.50 (×2): filled", "2.01 (×2): empty"]}, "nearest_atoms": ["Bi 0.00 0.00 2.04", "In 0.00 0.00 -1.06", "Se 2.34 -1.36 2.83", "Se -2.34 -1.36 2.83", "Se 0.00 2.71 2.84"]}, {"charge": -1, "method": "HSE06", "net_spin_μB": 1, "structure": "One Bi lies 0.25 Å outwards and 0.47 Å sideways from a site of In, with 3 Se at 2.87 (×2) and 3.18 Å and 1 In at 3.01 Å.", "largest_moments_μB": ["Bi 0.45", "Se 0.19"], "Bader_charges_e": ["Bi +0.51"], "one_electron_levels_in_the_gap_eV": {"HSE06": ["0.00: up, filled, 66% on Se, 33% on In", "0.04: up, filled, 66% on Se, 34% on In", "0.07: up, filled, 66% on Se, 34% on In", "0.76: up, filled, 61% on Se, 24% on In, 14% on Bi", "1.52: up, filled, 41% on Se, 38% on Bi, 20% on In", "0.03 (×2): down, filled, 66% on Se, 34% on In", "0.09: down, filled, 66% on Se, 34% on In", "0.83: down, filled, 61% on Se, 25% on In, 14% on Bi"], "r²SCAN+rVV10 with spin–orbit coupling": ["0.02 (×3): filled", "0.05 (×2): filled", "0.08: filled", "0.83: filled", "0.86: filled", "1.46: filled"]}, "charge_correction_eV": 0.67, "nearest_atoms": ["Bi 0.00 0.00 1.76", "In 0.41 -0.23 -1.21", "Se 0.51 2.56 2.95", "Se -1.96 -1.72 2.95", "Se 2.57 -1.48 2.89", "In -3.63 -0.29 1.52", "In -1.57 3.28 1.52", "In 4.39 -0.27 1.50", "In 2.43 -3.67 1.50"]}], "run_times": ["r²SCAN+rVV10 single point in our DFT code (36 atoms): 12 s on 4 vCPUs (AMD EPYC).", "r²SCAN+rVV10 rough relaxations of the search, up to eight in turn, in our DFT code, 18 runs (36 atoms): 61 to 1,703 s each on 4 vCPUs (AMD EPYC, Intel Xeon).", "relaxations with a learned potential, and not DFT (36 atoms): 10 s on one shared H100.", "relaxations with the learned potential PET-MAD, and not DFT (36 atoms): 50 s on 16 vCPUs (Intel Xeon).", "r²SCAN+rVV10 single point in our DFT code, 7 runs (144 atoms): 79 to 258 s each on 16 vCPUs (AMD EPYC, Intel Xeon).", "r²SCAN+rVV10 relaxation in our DFT code, 9 runs (144 atoms): 190 to 996 s each on 16 vCPUs (AMD EPYC, Intel Xeon).", "HSE06 single point in our DFT code (144 atoms): 15 s on one H200.", "HSE06 relaxation in our DFT code, 14 runs (144 atoms): 14 to 35 s each on one H200.", "HSE06 relaxation in our DFT code, 4 runs (144 atoms): 995 to 3,230 s each on 16 vCPUs (AMD EPYC, Intel Xeon).", "HSE06 search for a lower electronic state in our DFT code, 4 runs (144 atoms): 45 to 56 s each on one H200.", "r²SCAN+rVV10 search for a lower electronic state in our DFT code, 5 runs (144 atoms): 355 to 735 s each on 16 vCPUs (AMD EPYC, Intel Xeon).", "screened hybrid single point in our DFT code (144 atoms): 53 s on one H200.", "screened hybrid single point with a search for a lower electronic state in our DFT code, 4 runs (144 atoms): 72 to 178 s each on one H200.", "rev-vdW-DF2 single point in our DFT code (144 atoms): 48 s on 16 vCPUs (AMD EPYC).", "rev-vdW-DF2 relaxation with a search for a lower electronic state in our DFT code, 5 runs (144 atoms): 111 to 728 s each on 16 vCPUs (AMD EPYC).", "r²SCAN+rVV10 spin–orbit single point in our DFT code (144 atoms): 18 s on one H200.", "r²SCAN+rVV10 spin–orbit single point with a search for a lower electronic state in our DFT code, 4 runs (144 atoms): 21 to 54 s each on one H200.", "HSE06 search for a lower electronic state in our DFT code (144 atoms): 1,265 s on 32 vCPUs (AMD EPYC).", "screened hybrid single point with a search for a lower electronic state in our DFT code (144 atoms): 127 s on one H100.", "r²SCAN+rVV10 spin–orbit single point with a search for a lower electronic state in our DFT code (144 atoms): 18 s on one H100."]}